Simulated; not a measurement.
{"formula": "Ag2GaBS4", "space_group": "I-4", "property": "phonon spectrum", "method": {"name": "harmonic phonons by finite displacements in r²SCAN", "program": "The DFT code for the forces and phonopy 4.13 for the dynamical matrices, with our own scripts for the force constants, their interpolation and the sums", "known_error": "In our tests of r²SCAN on insulators without moments, the highest optical frequency at Γ, without any longitudinal shift, was typically 1.3% from the measured one (91 crystals) and the entropy at 298 K 1.2% (62), with nine in ten within about 6 and 4%, but one soft polar mode was 30% too low. Those tests had phonopy's usual interpolation, and not this one, which hasn't been tested against measurement. It's least sure for the softest sound waves, which it can make too stiff or too soft, and so for the displacements, above all in layers, chains or molecules."}, "notes": ["The force constants are from frozen waves at 4 distinct wavevectors, on a superlattice that is at least 11 Å across.", "The LO–TO splitting is from Born charges and ε∞ found by perturbation theory with r²SCAN.", "The optical frequencies at Γ are without the shift of the longitudinal modes.", "The sums over the modes are given whether or not the crystal survives to each temperature, and leave out anharmonicity and thermal expansion.", "An instability between the calculated wavevectors could be missed, as could a weak one to a uniform strain.", "The Debye temperature is that of a Debye spectrum with the same mean frequency, and can lie far from the usual one, which rests on the sound waves.", "Wavevectors q are in the reciprocal axes of the conventional cell.", "The remaining notes are on the crystal's structure and ground state.", "r²SCAN puts Cu's and Ag's filled d levels too high, so such a compound's gap is typically 0.6 to 1.1 eV too narrow, and can close."], "structure": {"cell": {"a": 5.611, "c": 9.543}, "sites": [["Ag", "2a", 0, 0, 0], ["Ag", "2c", 0, 0.5, 0.25], ["Ga", "2b", 0, 0, 0.5], ["B", "2d", 0, 0.5, 0.75], ["S", "8g", 0.1853, 0.2802, 0.637]], "relaxed_in": "r²SCAN", "starting_structure": "a calculated one from the Alexandria database"}, "values": {"has_imaginary_modes": false, "highest_frequency_cm-1": 632, "optical_frequencies_at_gamma_cm-1": [34, 34, 60, 81, 114, 114, 194, 194, 212, 254, 254, 263, 303, 316, 370, 373, 373, 407, 574, 603, 603], "highest_longitudinal_frequency_at_gamma_cm-1": 629, "frequencies_at_zone_boundary_cm-1": {"q = (1/2, 0, 1/2)": [34, 46, 56, 61, 68, 77, 104, 122, 142, 161, 202, 220, 236, 249, 264, 309, 315, 361, 369, 376, 416, 578, 616, 627], "q = (0, 0, 1)": [37, 37, 55, 60, 61, 61, 124, 124, 148, 199, 199, 209, 247, 247, 252, 287, 330, 348, 368, 368, 420, 600, 623, 623], "q = (1/2, 1/2, 0)": [46, 48, 51, 51, 60, 62, 115, 123, 144, 191, 205, 224, 239, 239, 251, 310, 320, 358, 361, 373, 420, 592, 611, 632]}, "dispersion_cm-1": {"(ζ, 0, 0)": {"ζ = 0": [0, 0, 0, 34, 34, 60, 81, 114, 115, 194, 206, 212, 254, 262, 263, 303, 316, 370, 373, 380, 407, 574, 603, 629], "ζ = 1/4*": [29, 37, 38, 49, 60, 69, 92, 112, 116, 179, 204, 218, 247, 254, 264, 306, 317, 368, 370, 378, 411, 575, 608, 628], "ζ = 1/2*": [43, 48, 54, 60, 69, 76, 115, 121, 127, 164, 201, 213, 242, 255, 260, 310, 316, 358, 369, 375, 416, 580, 616, 626], "ζ = 3/4*": [42, 49, 55, 59, 63, 67, 122, 125, 144, 176, 199, 216, 242, 251, 258, 297, 326, 349, 369, 371, 418, 592, 621, 624], "ζ = 1": [37, 37, 55, 60, 61, 61, 124, 124, 148, 199, 199, 209, 247, 247, 252, 287, 330, 348, 368, 368, 420, 600, 623, 623]}, "(ζ, ζ, 0)": {"ζ = 0": [0, 0, 0, 34, 34, 60, 81, 114, 115, 194, 206, 212, 254, 262, 263, 303, 316, 370, 373, 380, 407, 574, 603, 629], "ζ = 1/8*": [22, 24, 39, 40, 51, 63, 87, 112, 116, 194, 196, 218, 250, 258, 264, 305, 318, 367, 374, 378, 410, 575, 606, 628], "ζ = 1/4*": [33, 40, 46, 49, 70, 76, 103, 113, 122, 181, 198, 222, 242, 252, 260, 308, 319, 361, 372, 375, 414, 579, 613, 625], "ζ = 3/8*": [43, 48, 50, 50, 66, 68, 113, 121, 137, 185, 201, 226, 234, 247, 253, 311, 319, 358, 365, 374, 419, 588, 613, 628], "ζ = 1/2": [46, 48, 51, 51, 60, 62, 115, 123, 144, 191, 205, 224, 239, 239, 251, 310, 320, 358, 361, 373, 420, 592, 611, 632]}, "(0, 0, ζ)": {"ζ = 0": [0, 0, 0, 34, 34, 60, 81, 114, 114, 194, 194, 236, 254, 254, 263, 303, 317, 373, 373, 376, 407, 599, 603, 603], "ζ = 1/4*": [17, 17, 36, 39, 39, 61, 85, 115, 115, 195, 195, 232, 253, 253, 261, 306, 314, 372, 372, 372, 410, 599, 606, 606], "ζ = 1/2*": [27, 27, 50, 50, 52, 62, 105, 118, 118, 197, 197, 224, 251, 251, 258, 303, 315, 363, 371, 371, 415, 599, 613, 613], "ζ = 3/4*": [34, 34, 55, 58, 58, 61, 122, 122, 134, 199, 199, 215, 248, 248, 254, 292, 324, 353, 369, 369, 419, 600, 620, 620], "ζ = 1": [37, 37, 55, 60, 61, 61, 124, 124, 148, 199, 199, 209, 247, 247, 252, 287, 330, 348, 368, 368, 420, 600, 623, 623]}}, "density_of_states": {"bin_width_cm-1": 40, "percent_of_modes": [3, 22, 6, 7, 7, 8, 10, 8, 4, 10, 4, 0, 0, 0, 4, 8]}, "mean_frequency_cm-1": 250, "mean_frequency_by_element_cm-1": {"Ag": 72, "Ga": 179, "B": 552, "S": 282}, "debye_temperature_of_the_mean_frequency_K": 480, "widest_gap_cm-1": 154, "branch_groups": [{"branches": 9, "range_cm-1": [0, 148], "kinetic_energy_percent": {"Ag": 62, "Ga": 22, "S": 15}}, {"branches": 6, "range_cm-1": [161, 265], "kinetic_energy_percent": {"S": 81}}, {"branches": 2, "range_cm-1": [287, 330], "kinetic_energy_percent": {"S": 88}}, {"branches": 3, "range_cm-1": [348, 380], "kinetic_energy_percent": {"S": 87, "Ga": 13}}, {"branches": 1, "range_cm-1": [407, 420], "kinetic_energy_percent": {"S": 95}}, {"branches": 3, "range_cm-1": [574, 632], "kinetic_energy_percent": {"B": 86, "S": 14}}], "zero_point_energy_meV_per_atom": 46.5, "vibrational_free_energy_meV_per_atom": {"50 K": 46, "100 K": 41, "200 K": 24, "298 K": -3, "600 K": -125, "1000 K": -343}, "vibrational_entropy_J_per_K_mol_atoms": {"50 K": 4.9, "100 K": 11.4, "200 K": 22.1, "298 K": 30.1, "600 K": 46.1, "1000 K": 58.5}, "isochoric_heat_capacity_J_per_K_mol_atoms": {"50 K": 6.9, "100 K": 12.2, "200 K": 18.6, "298 K": 21.4, "600 K": 23.9, "1000 K": 24.5}, "isochoric_specific_heat_at_298_K_J_per_g_K": 0.403, "mean_on_site_force_constant_N_per_m": {"Ag": 48, "Ga": 175, "B": 207, "S": 174}, "rms_displacement_along_one_axis_at_298_K_Å": {"Ag": 0.153, "Ga": 0.096, "B": 0.093, "S": 0.102}, "rms_displacement_along_one_axis_at_0_K_Å": {"Ag": 0.052, "Ga": 0.043, "B": 0.06, "S": 0.05}, "rms_displacement_by_axis_at_298_K_Å": {"Ag": {"c": 0.158, "perpendicular to c": 0.15}, "Ga": {"c": 0.096, "perpendicular to c": 0.096}, "B": {"c": 0.094, "perpendicular to c": 0.092}, "S": {"c": 0.112, "perpendicular to c": 0.096}}}, "ground_state": {"method": "r²SCAN", "program": "dft", "energy_above_hull_meV_per_atom": 20, "magnetic_order": "none"}, "notes_on_the_results": {"notes": ["For the interpolation, each force constant, apart from the dipoles' part, which is summed by Ewald's method, is shared among its pair's periodic images, with weights that fall as the seventh power of their distance, and the shares are then adjusted to meet Born and Huang's conditions of rotational invariance and zero stress. That leaves the modes at the superlattice's own wavevectors as they were calculated.", "The zone's boundary is listed only where a wave doubles the cell. The softest mode there has 73% of its kinetic energy on Ag and 18% on S. Ag moves furthest.", "The dispersion's lines are in the reciprocal axes of the conventional cell, and run from Γ up to the wave that doubles the primitive cell. A point with * is interpolated, which is least sure for the lowest branches, and can make a real mode imaginary, or an imaginary one real. At ζ = 0 the longitudinal modes have their shift for that direction."]}, "run_times": {"this_property": ["r²SCAN single point, 15 runs (8 atoms, 6×6×6 k-mesh): 11 to 26 s each on 4 vCPUs (AMD EPYC), summing to 5.7 min.", "r²SCAN single point, 44 runs (16 atoms, 108 k-points): 11 to 18 s each on 16 vCPUs (AMD EPYC), summing to 10 min.", "r²SCAN DFPT permittivity and Born charges with their ground state (8 atoms, 5×5×5 k-mesh, further k-points of its own for the field's response): 11 s on 16 vCPUs (AMD EPYC).", "phonopy, phonon spectrum and thermal properties from given force constants (8 atoms): 2 s on 4 vCPUs (AMD EPYC).", "phonopy, phonon spectrum and thermal properties from given force constants (8 atoms): 8 s on 1 vCPU (Intel Xeon).", "phonopy, phonon density of states from given force constants (8 atoms): 3 s on 1 vCPU (Intel Xeon).", "phonopy, phonon dispersion from given force constants (8 atoms): 1 s on 1 vCPU (Intel Xeon).", "Together these used 3.2 vCPU-hours."]}}